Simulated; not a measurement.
{"formula": "La5NS4", "space_group": "R-3m", "property": "electric field gradients and quadrupole couplings", "method": {"name": "r²SCAN", "program": "dft", "known_error": "In our tests on 74 crystals, 83 quadrupole couplings of various elements lay typically 10% from the measured ones, and within 25% four times in five, though small ones can be far off."}, "notes": ["The gradients are for atoms at rest. Vzz is the tensor's principal value of largest size. A coupling is the size of eQVzz/h, for the isotope's tabulated quadrupole moment Q (Stone, IAEA, INDC(NDS)-0833, 2021). A site's number counts its element's sites in the structure's order."], "values": {"sites": {"La1": {"Vzz_1e21_V_per_m2": -3.3, "asymmetry": 0.0, "isotope": "139La", "quadrupole_coupling_size_MHz": 16.4, "highest_NQR_line_MHz": 3.52}, "La2": {"Vzz_1e21_V_per_m2": 4.1, "asymmetry": 0.0, "isotope": "139La", "quadrupole_coupling_size_MHz": 20.4, "highest_NQR_line_MHz": 4.37}, "La3": {"Vzz_1e21_V_per_m2": -3.31, "asymmetry": 0.0, "isotope": "139La", "quadrupole_coupling_size_MHz": 16.5, "highest_NQR_line_MHz": 3.53}, "N": {"Vzz_1e21_V_per_m2": 0.06, "asymmetry": 0.0, "Vzz_axis": "along c", "isotope": "14N", "quadrupole_coupling_size_MHz": 0.029, "highest_NQR_line_MHz": 0.022}, "S1": {"Vzz_1e21_V_per_m2": 0.34, "asymmetry": 0.0, "isotope": "33S", "quadrupole_coupling_size_MHz": 0.567, "highest_NQR_line_MHz": 0.284}, "S2": {"Vzz_1e21_V_per_m2": 0.67, "asymmetry": 0.0, "isotope": "33S", "quadrupole_coupling_size_MHz": 1.13, "highest_NQR_line_MHz": 0.564}}}, "structure": {"cell": {"a": 4.029, "c": 51.166}, "sites": [["La", "3a", 0, 0, 0], ["La", "6c", 0, 0, 0.1935], ["La", "6c", 0, 0, 0.4022], ["N", "3b", 0, 0, 0.5], ["S", "6c", 0, 0, 0.1037], ["S", "6c", 0, 0, 0.2987]], "relaxed_in": "r²SCAN", "starting_structure": "a calculated one, made by putting other elements into a structure from the Materials Project or the Crystallography Open Database and relaxing it with the learned potential PET-OMat"}, "ground_state": {"method": "r²SCAN", "program": "dft", "energy_above_hull_meV_per_atom": 24, "magnetic_order": "none"}, "notes_on_the_results": {"notes": ["By Löwdin's projections, N's p orbital along the axis of Vzz holds 1.39 electrons, and the two across it 1.38 each on average. These counts move charge from anions to cations, so they compare only between sites with like neighbours, and to about 0.03 electron. In our tests an imbalance of under 0.2 electron followed the gradient poorly.", "At La1, La2, La3, S1 and S2, a coarser mesh of k-points may change the gradient by up to a quarter, or by 0.04 × 10²¹ V/m² where it is small."]}, "run_times": {"this_property": ["r²SCAN single point with electric field gradients, 2 runs (10 atoms): 11 s (1,024 k-points) and 15 s (1,600 k-points) on 16 vCPUs (AMD EPYC).", "r²SCAN single point (10 atoms, 400 k-points): 24 s on 4 vCPUs (AMD EPYC).", "Together these used 8.5 vCPU-minutes."]}}